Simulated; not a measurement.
{"subject": "Segregation of P in place of Ni to the Σ3 (111)[1-10] symmetric tilt boundary of NiAl (CsCl type)", "series": ["Guests in place of Ni at the Σ3 (111)[1-10] symmetric tilt boundary of NiAl (CsCl type), in which the guest changes", "P in place of Ni at the grain boundaries of NiAl (CsCl type), in which the boundary changes"], "method": "Plane-wave PAW r²SCAN, at a cutoff of 480 eV, with no spin–orbit coupling, zero-point energy or entropy. The periodic cell has 128 sites and one guest for every 0.57 nm² of the boundary, 8.1 Å from its images. Its size is fixed, and its second boundary, whose atoms are held, is 13.6 Å away. The learned potential PET-MAD proposed forms at the boundary from 20 starts. r²SCAN relaxed 2 of those forms, mostly the likeliest to be lowest. The perfect crystal, in a cell of 128 sites, was searched likewise. Throughout, the perfect crystal included, the guest replaces one Ni atom. It may prefer another sort of site, which isn't compared here. A guest beside a vacancy wasn't tried, and a large one may lie lower there. Relaxations ran to 0.015 eV/Å, looser than the program's default, on 6 k-points with a Gaussian smearing of 0.25 eV. Each energy is a single point on 35 k-points, at a smearing of 0.15 eV, with a search for lower electronic states, extrapolated to no smearing. In those the program solves a few k-points and interpolates to the rest, which isn't its default, and the search's trials take a coarser mesh. The other cells' meshes are about as dense. The other methods are such single points on r²SCAN's lowest structures, scaled to their own volume of NiAl: PBEsol (360 eV, lengths × 0.9993) and RPBE (360 eV, lengths × 1.0186). Neighbours are an element's atoms up to 1.25 times as far as its nearest. A segregation energy is a form's energy less that of the guest's lowest form in the perfect crystal, so a negative one means that the boundary binds it. Whether the guest would dissolve or precipitate isn't tested.", "known_errors": "In our tests on 6 cases in conducting compounds, twice the area moved the lowest segregation energy by 0.03 eV on average (3% of the mean size, and at most 0.05 eV), and the change in the work of separation by 0.02 eV on average (2% of the mean size, and at most 0.03 eV). Harder searches on other potentials found a form over 0.05 eV lower, in the bulk or at the boundary, in 1 of 20 random cases, and on the faces in 1 of 20. The wider cells were of NiAl, RuAl and TiN, the searches were in those, ZrN and TaN, and neither had a silicide or an antisite.", "lab_check": "Too few measurements could be compared to pass or fail our segregation energies in conducting compounds. Against the only one, a loosely measured free energy in NiAl, r²SCAN bound the guest too strongly, by 438% of the measured size.", "clean_boundary": {"method": "r²SCAN", "crystal": "CsCl type", "sigma": 3, "disorientation_deg": 60.0, "energy_J_m2": 0.834, "excess_volume_A": 0.34, "work_of_separation_J_m2": 3.69, "roomiest_hole_radius_A": 1.94, "roomiest_hole_radius_in_the_bulk_A": 1.6, "repeat_in_coincidence_cells": 1, "found_by": "A search of 665 trials on interatomic potentials, ranked by the learned PET-MAD, varied the grains' slide, the boundary's number of atoms and its repeat, at the crystal's composition. r²SCAN relaxed the lowest candidates, and this is the lowest of those that ended soundly, or the simplest that ties with it."}, "in_the_perfect_crystal": [{"form": "in place of Ni", "r²SCAN": {"site_without_the_guest": {"neighbours": "8 Al at a mean 2.48 Å and 6 Ni at a mean 2.86 Å", "Voronoi_volume_A3": 11.7}, "guest_to_neighbours_A": {"Al": [2.55, 2.55, 2.55, 2.55, 2.55, 2.55, 2.56, 2.56], "Ni": [2.88, 2.89, 2.89, 2.9, 2.9, 2.9]}, "guest_Voronoi_volume_A3": 12.6, "largest_move_of_the_host_A": 0.08, "guest_Bader_charge_e": -2.03}}], "at_the_boundary": [{"form": "in place of Ni, 1.2 Å from the plane", "such_places_per_nm2": 14.08, "r²SCAN": {"site_without_the_guest": {"neighbours": "7 Al at a mean 2.49 Å and 4 Ni at a mean 2.63 Å", "Voronoi_volume_A3": 11.8}, "guest_to_neighbours_A": {"Ni": [2.13, 2.63], "Al": [2.5, 2.53, 2.56, 2.58, 2.72, 2.75, 2.81]}, "guest_Voronoi_volume_A3": 13.0, "largest_move_of_the_host_A": 0.23, "guest_Bader_charge_e": -1.81, "segregation_energy_eV": -1.48}}, {"form": "in place of Ni, 2.6 Å from the plane", "such_places_per_nm2": 14.08, "r²SCAN": {"site_without_the_guest": {"neighbours": "8 Al at a mean 2.51 Å and 6 Ni at a mean 2.81 Å", "Voronoi_volume_A3": 11.9}, "guest_off_that_site_A": 0.52, "guest_to_neighbours_A": {"Al": [2.38, 2.47, 2.47, 2.47, 2.76, 2.76, 2.76], "Ni": [2.39, 2.39, 2.4]}, "guest_Voronoi_volume_A3": 12.3, "largest_move_of_the_host_A": 0.32, "guest_Bader_charge_e": -1.84, "segregation_energy_eV": -0.58}}], "lowest_form": {"segregation_energy_eV": {"r²SCAN": -1.48, "PBEsol": -1.34, "RPBE": -1.26}, "agreement": "The methods agree on the sign. In r²SCAN, PBEsol and RPBE the boundary binds the guest. They span 0.22 eV, or 15% of the largest."}, "cohesion": {"method": "The cell is parted at the weakest cut that was found for the clean boundary (others may be as weak) by 13 Å of vacuum, with a dipole correction, and relaxed. The change in the work of separation is the guest's energy on the faces less that in its lowest form at the boundary (Rice and Wang's measure), so a positive one strengthens it and a negative one embrittles it. This is ideal brittle parting, with no plasticity, and it matters only as far as the guest gathers there. r²SCAN relaxed 3 of the potential's forms on the faces.", "lab_check": "Too few measurements could be compared to pass or fail our changes to cohesion in conducting compounds. r²SCAN had the right sign for 0 of 2 guests that mechanical tests find to strengthen NiAl's boundaries, or for 2 of 2 with the guest left where the cut finds it. No other compound was checked.", "doubts": ["Some of these results are doubtful; see the notes after them."], "with_the_guest_in_its_lowest_form_on_or_just_under_either_face": {"form": "0.8 Å beyond the outermost plane of a face that ends in Ni, with one Ni site left empty 2.8 Å away", "r²SCAN": {"site_without_the_guest": {"neighbours": "4 Al at a mean 2.36 Å and 3 Ni at a mean 2.69 Å"}, "guest_off_that_site_A": 2.77, "guest_to_neighbours_A": {"Ni": [2.26, 2.26, 2.29], "Al": [2.47, 2.81, 2.82]}, "largest_move_of_the_host_A": 0.15, "guest_Bader_charge_e": -0.93, "change_in_work_function_eV": 0.39, "segregation_energy_eV": -3.98}, "change_in_work_of_separation_eV_per_guest": {"r²SCAN": -2.5, "PBEsol": -2.32, "RPBE": -2.09}, "at_this_coverage": {"r²SCAN": {"J_m2": -0.7, "percent_of_the_clean_work": -19.1}}, "agreement": "The methods agree on the sign. In r²SCAN, PBEsol and RPBE it lowers the work of separation of the boundary. They span 0.41 eV, or 16% of the largest."}, "with_the_guest_left_where_that_cut_finds_it": {"form": "1.2 Å beyond the outermost plane of a face that ends in Al, with one Ni site left empty on the other face", "r²SCAN": {"site_without_the_guest": {"neighbours": "4 Al at a mean 2.36 Å and 3 Ni at a mean 2.69 Å"}, "guest_to_neighbours_A": {"Ni": [2.27], "Al": [2.48, 2.48, 2.48]}, "largest_move_of_the_host_A": 0.24, "guest_Bader_charge_e": -1.55, "change_in_work_function_eV": 0.49, "segregation_energy_eV": -3.73}, "change_in_work_of_separation_eV_per_guest": {"r²SCAN": -2.25, "PBEsol": -1.97, "RPBE": -1.93}, "at_this_coverage": {"r²SCAN": {"J_m2": -0.63, "percent_of_the_clean_work": -17.2}}, "agreement": "The methods agree on the sign. In r²SCAN, PBEsol and RPBE it lowers the work of this parting, which isn't the easiest. They span 0.32 eV, or 14% of the largest."}, "notes_on_the_results": {"doubts": ["So its faces are metastable, and the value of a guest that disturbs them is unsure by up to about 0.7 eV."]}}, "structure": {"about": "The lowest form at the boundary, relaxed in r²SCAN, in Å, from the guest outwards. The boundary is normal to z.", "cell": [[8.1, 0.0, 0.0], [4.05, 7.015, 0.0], [0.0, 0.0, 27.127]], "atoms": "P 0.00 0.00 0.00; Ni -0.05 -0.05 2.13; Al 2.07 1.16 -0.78; Al -0.08 -0.08 -2.53; Al -2.16 1.12 -0.78; Al -0.08 -2.45 -0.78; Ni -0.06 2.20 -1.45; Al -0.05 2.49 1.10; Ni 1.93 -1.22 -1.49; Al 2.15 -1.33 1.09; Al -2.24 -1.32 1.07; Ni -2.13 -1.26 -1.58; Al 1.98 1.12 2.82; Al -2.08 1.12 2.82; Al -0.05 -2.40 2.82; Ni 1.94 1.08 -3.25; Ni 1.95 3.47 -0.15; Ni -2.09 1.08 -3.25; Ni -0.08 -2.40 -3.25; Ni -4.10 -0.10 -0.16; Ni -0.05 2.26 3.61; Ni 1.95 -1.21 3.61; Ni -2.05 -1.21 3.60; Al -0.06 -0.06 4.55; Ni 1.97 3.45 2.24; Ni 4.00 -0.05 2.23; Al -0.07 2.25 -4.08; Al 1.93 3.43 -2.51; Al 1.94 -1.24 -4.08; Al 3.97 -0.09 -2.52; Al 4.00 2.28 1.04; Al -2.09 -1.24 -4.10; Al -4.13 -2.43 -0.86; Ni 4.00 2.29 -1.60; Ni -0.07 -0.07 -4.98; Al -4.10 -2.39 2.94; Ni 1.97 1.11 5.34; Ni -2.08 1.11 5.33; Ni -0.06 -2.40 5.33; Ni -4.11 -2.40 -3.39; Ni 4.00 2.28 3.63; Al 1.96 3.45 4.58; Al 3.99 -0.07 4.58; Al 3.98 2.27 -4.09; Al 1.95 1.10 -5.76; Al -2.10 1.10 -5.76; Al -0.07 -2.42 -5.75; Ni 1.94 3.44 -4.95; Ni 3.97 -0.09 -4.96; Al -0.06 2.27 6.16; Al 1.96 -1.23 6.16; Al -2.08 -1.23 6.15; Ni 6.01 3.45 -0.15; Ni -0.07 2.26 -6.56; Ni 1.95 -1.24 -6.56; Ni -2.09 -1.24 -6.57; Ni -0.06 -0.06 7.02; Ni -4.11 -2.40 5.42; Ni 6.02 3.45 2.24; Al 6.04 3.45 -2.50; Al -0.07 -0.07 -7.43; Al -4.12 -2.41 -5.81; Al 3.99 2.28 6.16; Ni 3.97 2.26 -6.55; Ni 1.96 3.45 7.02; Ni 3.99 -0.06 7.02; Al 1.96 1.11 7.82; Al -2.09 1.11 7.82; Al -0.06 -2.40 7.82; Al 6.02 3.45 4.58; Al 1.96 3.43 -7.43; Al 3.98 -0.07 -7.43; Ni 6.02 3.44 -4.94; Ni 1.95 1.09 -8.25; Ni -2.09 1.10 -8.25; Ni -0.07 -2.41 -8.25; Ni -0.06 2.27 8.63; Ni 1.96 -1.23 8.63; Ni -2.08 -1.23 8.63; Al -4.11 -2.40 7.85; Al -0.07 2.27 -9.01; Al 1.95 -1.24 -9.01; Al -2.10 -1.24 -9.01; Al -0.06 -0.06 9.49; Ni -4.12 -2.41 -8.26; Ni 3.99 2.28 8.62; Ni 6.01 3.45 7.03; Ni -0.07 -0.07 -9.95; Al 3.98 2.27 -9.01; Al 6.00 3.43 -7.42; Al 1.96 3.44 9.49; Al 3.99 -0.06 9.49; Ni 1.96 1.10 10.31; Ni -2.09 1.10 10.31; Ni -0.07 -2.40 10.31; Ni 1.95 3.44 -9.95; Ni 3.98 -0.07 -9.95; Al 1.95 1.10 -10.77; Al -2.10 1.10 -10.77; Al -0.07 -2.41 -10.77; Al -0.07 2.27 11.08; Al 1.96 -1.24 11.08; Al -2.09 -1.24 11.08; Ni -4.12 -2.40 10.32; Ni -0.07 2.27 -11.35; Ni 1.95 -1.24 -11.35; Ni -2.10 -1.24 -11.35; Al 6.01 3.44 9.49; Al -4.12 -2.41 -10.77; Al 3.98 2.27 11.07; Ni -0.07 -0.07 12.02; Ni 6.00 3.43 -9.95; Ni 3.98 2.27 -11.35; Al -0.07 -0.07 -12.53; Ni 1.95 3.44 12.02; Ni 3.98 -0.07 12.02; Al 1.95 1.10 12.84; Al -2.10 1.10 12.84; Al -0.07 -2.41 12.84; Al 1.95 3.44 -12.53; Al 3.98 -0.07 -12.53; Ni -0.07 2.27 13.42; Ni 1.95 -1.24 13.42; Ni -2.10 -1.24 13.42; Al -4.12 -2.41 12.84; Ni 6.00 3.44 12.02; Ni 3.98 2.27 13.42; Al 6.00 3.44 -12.53"}, "run_times": ["relaxations with the learned potential PET-MAD, which propose the guest's sites, 3 runs (128 atoms): 58 to 103 s each on 16 vCPUs (AMD EPYC, Intel Xeon).", "r²SCAN relaxation, 10 runs (128 atoms): 86 to 244 s each on 8 vCPUs (AMD EPYC).", "r²SCAN single point, with a search for lower electronic states, in the DFT code, 2 runs (128 atoms): 30 to 37 s each on one H200.", "PBEsol stresses of the perfect crystal, for its lattice, in the DFT code (2 atoms): 5 s on 16 vCPUs (AMD EPYC).", "PBEsol single point, with a search for lower electronic states, in the DFT code (128 atoms): 17 s on one H200.", "PBEsol single point, with a search for lower electronic states, in the DFT code, 5 runs (128 atoms): 56 to 750 s each on 16 vCPUs (AMD EPYC, Intel Xeon).", "RPBE stresses of the perfect crystal, for its lattice, in the DFT code (2 atoms): 7 s on 16 vCPUs (AMD EPYC).", "RPBE single point, with a search for lower electronic states, in the DFT code (128 atoms): 18 s on one H200.", "RPBE single point, with a search for lower electronic states, in the DFT code, 5 runs (128 atoms): 88 to 807 s each on 16 vCPUs (AMD EPYC, Intel Xeon).", "r²SCAN single point, with a search for lower electronic states, in the DFT code, 5 runs (128 atoms): 340 to 589 s each on 16 vCPUs (AMD EPYC).", "r²SCAN relaxation, 2 runs (128 atoms): 10 s each on one H100.", "r²SCAN single point, with a search for lower electronic states, in the DFT code (128 atoms): 54 s on one H100.", "PBEsol single point, with a search for lower electronic states, in the DFT code (128 atoms): 23 s on one H100.", "RPBE single point, with a search for lower electronic states, in the DFT code (128 atoms): 23 s on one H100."]}